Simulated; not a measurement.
{"formula": "Hg2CrTa2Se6", "space_group": "C2/m", "property": "relaxed structure and formation energy", "method": {"name": "r²SCAN+rVV10", "program": "our DFT code"}, "notes": ["A learned potential took the relaxation's first steps, and DFT finished it. No distortion of lower symmetry was looked for, except any that an order of spins or orbitals brings, so the crystal may be unstable against one.", "The values with spin–orbit coupling rest on a further run, with no atom moved and the spins started along c. All the others leave it out. In our tests on six compounds, our DFT code and VASP differed by 0.01 eV per atom on average in the coupling's effect on the formation energy.", "The hull is built from a list of measured and predicted phases of these elements, in the same method. Most of those were relaxed by a learned potential and then loosely by DFT, which in a few left the potential's cell as it was.", "In our tests the cohesive energies of 22 transition metals missed by 0.4 eV per atom on average, and a compound carries its elements' errors in proportion.", "The states at the Fermi level are averaged over about 0.1 eV.", "A label such as Se1 counts that element's sites, in the structure's order.", "Our list of phases has no other structure of this formula, so none was compared.", "Without a U, r²SCAN+rVV10 can turn an insulating sulfide or selenide with moments into a metal, as r²SCAN did GaV₄S₈ in our tests, though most such metals had no gap in HSE06 either.", "r²SCAN+rVV10 can give a metal moments that are too large, or that the real one lacks, and can choose the wrong order."], "caution": "Some of these results are doubtful; see the notes after them.", "structure": {"cell": {"a": 6.072, "b": 10.513, "c": 9.114, "beta": 104.7}, "sites": [["Hg", "4g", 0, 0.1789, 0], ["Cr", "2c", 0, 0, 0.5], ["Ta", "4h", 0, 0.3331, 0.5], ["Se", "4i", 0.2583, 0, 0.3218], ["Se", "8j", 0.2313, 0.163, 0.6788]], "relaxed_in": "r²SCAN+rVV10", "before_relaxation": {"source": "a calculated one from the Alexandria database", "space_group": "C2/m", "cell": {"a": 6.059, "b": 10.487, "c": 9.843, "beta": 103.46}, "sites": [["Hg", "4g", 0, 0.1731, 0], ["Cr", "2c", 0, 0, 0.5], ["Ta", "4h", 0, 0.333, 0.5], ["Se", "4i", 0.2612, 0, 0.333], ["Se", "8j", 0.2257, 0.1624, 0.6677]]}}, "values": {"formation_energy_eV_per_atom": -0.649, "energy_above_hull_meV_per_atom": 84, "cohesive_energy_eV_per_atom": 4.11, "band_gap_eV": 0.0, "states_at_fermi_level_per_eV_per_atom": 0.22, "unenhanced_sommerfeld_coefficient_mJ_per_K2_per_mol_of_atoms": 0.52, "density_g_per_cm3": 7.61, "volume_Å3_per_atom": 25.58, "magnetic_order": "ferromagnetic", "kind_of_order_is_decided_in_this_method": false, "net_moment_μB_per_formula_unit": 2.0, "formation_energy_with_spin_orbit_eV_per_atom": -0.634, "band_gap_with_spin_orbit_eV": 0.0, "states_at_fermi_level_with_spin_orbit_per_eV_per_atom": 0.23, "dimensions_of_bonding": 3, "is_polar": false, "nearest_neighbours_Å": {"Cr–Se": 2.53, "Ta–Se": 2.58, "Hg–Hg": 3.38}, "neighbours": {"Hg": "2 Hg at 3.38 Å and 6 Se (2 at 3.40, 2 at 3.50 and 2 at 3.56 Å)", "Cr": "6 Se at 2.53 Å [CrSe₆ octahedron, angles 85 to 95°]", "Ta": "6 Se at 2.58 Å [TaSe₆ octahedron, angles 87 to 95°]", "Se1": "1 Cr at 2.53 Å and 2 Ta at 2.58 Å", "Se2": "1 Cr at 2.53 Å, 2 Ta at 2.58 Å and 1 Hg at 3.40 Å"}, "shortest_distances_of_other_pairs_Å": {"Cr–Ta": 3.5, "Ta–Ta": 3.5}, "lowest_mixture_of_other_formulas": [{"formula": "TaSe2", "space_group": "P6_3/mmc", "share_of_atoms": 0.545, "formation_energy_eV_per_atom": -0.938, "structure_is_from": "the Materials Project"}, {"formula": "HgCr2Se4", "space_group": "Fd-3m", "share_of_atoms": 0.318, "formation_energy_eV_per_atom": -0.695, "structure_is_from": "the Materials Project"}, {"formula": "Hg", "share_of_atoms": 0.136}], "energy_above_that_mixture_meV_per_atom": 84}, "notes_on_the_results": {"notes": ["Through its 6 Se, Hg shares edges with 3 Hg, 2 Cr and 4 Ta, and corners with 2 Cr and 4 Ta. Through its 6 Se, Cr shares edges with 4 Hg and 6 Ta, and corners with 4 Hg. Through its 6 Se, Ta shares edges with 4 Hg, 3 Cr and 3 Ta, and corners with 4 Hg.", "The crystal's strongest bonds, judged by their lengths, formed layers before its relaxation, and now form a three-dimensional network. A bond that joins them, Hg–Se, has shortened from 3.73 to 3.40 Å.", "The formation energy is relative to solid Hg, antiferromagnetic bcc Cr, bcc Ta and trigonal Se.", "The magnetic order is undecided, since the lowest states are too close to rank with confidence."], "on_the_method": {"known_error": "On compounds with a large volume per atom in our tests, it missed measured formation enthalpies by 0.06 eV per atom and volumes by 1.7% on average. Its competing phases and elements may have used any of our builds. Put on one zero, their energies agreed within 0.13 meV per atom in nine of ten, but about one magnetic run in fifty ended in another state."}}, "run_times": {"relaxation_and_ground_state": ["The learned potential PET-OMat, first guess at the structure, which DFT may not use (11 atoms): 12 s on 4 vCPUs (AMD EPYC).", "Our DFT code, r²SCAN+rVV10 single point (11 atoms, 45 k-points, spin-polarised): 14 s on 4 vCPUs (AMD EPYC).", "Our DFT code, r²SCAN+rVV10 single point, 17 runs (light settings): from 14 s (11 atoms, 196 k-points) to 58 s (44 atoms, 48 k-points, spin-polarised) on 16 vCPUs, summing to 7.0 min.", "Our DFT code, r²SCAN+rVV10 relaxation, 7 runs (spin-polarised): from 20 s (11 atoms, 135 k-points, 2 steps) to 2.1 min (22 atoms, 168 k-points, 4 steps) on 16 vCPUs (Intel Xeon), summing to 8.0 min.", "Our DFT code, r²SCAN+rVV10 single point with band energies, 4 runs (11 atoms, 336 k-points, spin-polarised): from 41 s (bands at 10 k-points) to 87 s (bands at 222 k-points) on 16 vCPUs (Intel Xeon), summing to 3.9 min.", "Our DFT code, r²SCAN+rVV10 single point with density of states (11 atoms, 75 k-points, 600-point k-mesh for the density of states, spin-polarised): 15 s on 16 vCPUs (Intel Xeon).", "Our DFT code, r²SCAN+rVV10+SOC single point with density of states (11 atoms, 75 k-points, 600-point k-mesh for the density of states): 63 s on 16 vCPUs (AMD EPYC).", "Together these used 5.4 vCPU-hours."]}}